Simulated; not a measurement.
{"formula": "BaSrSi4O4N4", "space_group": "P1", "property": "electronic permittivity and Born charges", "method": {"name": "HSE06 perturbation theory, with the ions held, on the structure from r²SCAN", "program": "dft", "known_error": "In our tests of HSE06 on 19 crystals without moments, the electronic permittivity was typically 2% from the measured one, and at worst 35% too low."}, "notes": ["The indices and the reflectance, at normal incidence, hold well below the gap and above the vibrations, and the polarisability is by Clausius and Mossotti's relation. A single permittivity is a mean over directions, and the single index and the reflectance follow from the mean electronic permittivity. The principal indices are listed lowest first, and the birefringence is their spread.", "Tensors have x along a and y in the plane of a and b, and a Born tensor is that of the atom at its site's listed position, with a row for each direction of the field. An element's sites are numbered in the structure's order.", "The structure's stability wasn't tested in HSE06.", "The remaining notes are on the crystal's structure and ground state.", "The gap in r²SCAN is typically 20 to 30% too narrow, by our tests."], "structure": {"cell": {"a": 7.294, "b": 7.283, "c": 7.281, "alpha": 82.16, "beta": 80.98, "gamma": 81.03}, "sites": [["Ba", "1a", 0, 0, 0], ["Ba", "1a", 0.1111, 0.9918, 0.474], ["Sr", "1a", 0.1237, 0.47, 0.9653], ["Sr", "1a", 0.9845, 0.5264, 0.5078], ["Si", "1a", 0.4462, 0.6519, 0.2044], ["Si", "1a", 0.4553, 0.1535, 0.7071], ["Si", "1a", 0.4552, 0.5555, 0.606], ["Si", "1a", 0.4639, 0.0611, 0.1043], ["Si", "1a", 0.6446, 0.878, 0.4262], ["Si", "1a", 0.656, 0.3803, 0.9258], ["Si", "1a", 0.6578, 0.7761, 0.8298], ["Si", "1a", 0.661, 0.2815, 0.3327], ["O", "1a", 0.2266, 0.668, 0.1828], ["O", "1a", 0.2336, 0.1782, 0.6967], ["O", "1a", 0.2369, 0.6387, 0.6439], ["O", "1a", 0.2502, 0.1606, 0.1336], ["O", "1a", 0.8608, 0.8371, 0.3371], ["O", "1a", 0.8718, 0.3526, 0.8314], ["O", "1a", 0.8796, 0.3053, 0.3195], ["O", "1a", 0.8802, 0.7854, 0.7993], ["N", "1a", 0.493, 0.8643, 0.2671], ["N", "1a", 0.5046, 0.3628, 0.768], ["N", "1a", 0.5114, 0.4837, 0.384], ["N", "1a", 0.5216, 0.9839, 0.8848], ["N", "1a", 0.5946, 0.1, 0.4995], ["N", "1a", 0.5939, 0.5999, 1.0015], ["N", "1a", 0.601, 0.7184, 0.6216], ["N", "1a", 0.6201, 0.2155, 0.1205]], "relaxed_in": "r²SCAN", "starting_structure": "a calculated one from the Alexandria database"}, "values": {"electronic_permittivity": 3.29, "refractive_index": 1.81, "principal_refractive_indices": [1.78, 1.821, 1.838], "birefringence": 0.058, "reflectance_below_the_gap": 0.084, "electronic_polarisability_Å3_per_formula_unit": 19.4, "electronic_permittivity_tensor": [[3.19, 0.04, 0.04], [0.04, 3.33, -0.04], [0.04, -0.04, 3.34]], "born_charges_e": [{"site": "Ba1", "mean": 2.74, "tensor": [[2.96, 0.17, 0.06], [0.08, 2.57, -0.03], [0.01, -0.05, 2.67]]}, {"site": "Ba2", "mean": 2.73, "tensor": [[2.98, 0.09, 0.17], [0.04, 2.56, -0.02], [0.09, -0.02, 2.66]]}, {"site": "Sr1", "mean": 2.57, "tensor": [[2.72, 0.05, 0.12], [0, 2.53, -0.07], [0.02, -0.05, 2.47]]}, {"site": "Sr2", "mean": 2.57, "tensor": [[2.72, 0.12, 0.05], [0.03, 2.53, -0.04], [0.02, -0.04, 2.46]]}, {"site": "Si1", "mean": 3.14, "tensor": [[2.79, -0.02, 0.08], [-0.1, 3.26, 0.03], [-0.03, 0, 3.38]]}, {"site": "Si2", "mean": 3.14, "tensor": [[2.81, -0.05, 0.02], [0.03, 3.21, 0.04], [-0.05, -0.01, 3.39]]}, {"site": "Si3", "mean": 3.12, "tensor": [[2.89, 0.15, -0.01], [0.28, 3.23, -0.12], [0.15, -0.12, 3.24]]}, {"site": "Si4", "mean": 3.09, "tensor": [[2.91, 0.09, 0], [0.37, 3.1, -0.12], [0.12, -0.12, 3.28]]}, {"site": "Si5", "mean": 3.1, "tensor": [[2.93, -0.01, 0.13], [0.24, 3.18, -0.15], [0.29, -0.13, 3.19]]}, {"site": "Si6", "mean": 3.11, "tensor": [[2.87, 0.03, 0.11], [0.12, 3.28, -0.12], [0.32, -0.14, 3.19]]}, {"site": "Si7", "mean": 3.14, "tensor": [[2.81, 0.01, -0.07], [0.02, 3.38, -0.06], [-0.02, 0.01, 3.23]]}, {"site": "Si8", "mean": 3.13, "tensor": [[2.78, 0.09, -0.01], [-0.12, 3.39, 0], [-0.01, 0.03, 3.23]]}, {"site": "O1", "mean": -2.0, "tensor": [[-2.49, 0.01, -0.19], [0.02, -1.75, -0.11], [-0.15, -0.11, -1.75]]}, {"site": "O2", "mean": -2.05, "tensor": [[-2.58, -0.17, -0.12], [-0.19, -1.71, -0.19], [-0.12, -0.16, -1.86]]}, {"site": "O3", "mean": -2.02, "tensor": [[-2.44, 0.27, 0.09], [0.27, -1.84, 0.22], [0.08, 0.18, -1.78]]}, {"site": "O4", "mean": -2.06, "tensor": [[-2.49, 0.21, 0.08], [0.17, -1.8, 0.22], [0.07, 0.2, -1.88]]}, {"site": "O5", "mean": -2.06, "tensor": [[-2.51, 0.07, 0.25], [0.05, -1.74, 0.18], [0.22, 0.22, -1.94]]}, {"site": "O6", "mean": -2.02, "tensor": [[-2.42, 0.14, 0.23], [0.14, -1.82, 0.19], [0.21, 0.21, -1.81]]}, {"site": "O7", "mean": -2.0, "tensor": [[-2.51, -0.08, -0.1], [-0.03, -1.85, -0.09], [-0.1, -0.1, -1.65]]}, {"site": "O8", "mean": -2.04, "tensor": [[-2.55, -0.22, -0.02], [-0.23, -1.81, -0.16], [-0.06, -0.18, -1.76]]}, {"site": "N1", "mean": -2.43, "tensor": [[-2.02, -0.25, -0.46], [-0.43, -2.75, 0.12], [-0.54, 0.2, -2.51]]}, {"site": "N2", "mean": -2.44, "tensor": [[-2.01, -0.28, -0.51], [-0.39, -2.8, 0.17], [-0.63, 0.22, -2.5]]}, {"site": "N3", "mean": -2.41, "tensor": [[-1.51, 0.38, -0.11], [0.51, -2.81, -0.05], [-0.06, -0.04, -2.9]]}, {"site": "N4", "mean": -2.41, "tensor": [[-1.55, 0.37, -0.11], [0.4, -2.77, -0.08], [-0.04, -0.1, -2.9]]}, {"site": "N5", "mean": -2.4, "tensor": [[-1.55, -0.08, 0.37], [-0.05, -2.89, -0.05], [0.44, -0.05, -2.77]]}, {"site": "N6", "mean": -2.41, "tensor": [[-1.51, -0.05, 0.4], [0.05, -2.93, -0.05], [0.48, -0.04, -2.77]]}, {"site": "N7", "mean": -2.44, "tensor": [[-2.0, -0.54, -0.23], [-0.67, -2.49, 0.18], [-0.36, 0.14, -2.81]]}, {"site": "N8", "mean": -2.43, "tensor": [[-2.02, -0.49, -0.19], [-0.59, -2.46, 0.16], [-0.32, 0.08, -2.81]]}]}, "ground_state": {"method": "r²SCAN", "program": "dft", "energy_above_hull_meV_per_atom": 2, "magnetic_order": "none"}, "run_times": {"this_property": ["HSE06 single point (28 atoms, 8 k-points): 12 s on 16 vCPUs (AMD EPYC).", "HSE06 DFPT permittivity and Born charges with their ground state (28 atoms, 8 k-points, further k-points of its own for the field's response): 2.5 min on 16 vCPUs (Intel Xeon).", "Together these used 43 vCPU-minutes."]}}